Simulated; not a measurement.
{"formula": "SrCaAl2Si2N6", "space_group": "P1", "property": "orbital make-up of the electronic states", "method": {"name": "r²SCAN, with Löwdin's projections of the states", "program": "our DFT code", "known_error": "In our tests on 61 crystals, our DFT code and VASP agreed within 0.05 eV on a centre and 1 point on a share nine times in ten, but another choice of orbitals often changes a share by 10 to 60% of itself, and typically moves a centre by 0.1 eV, or by 0.3 for an early metal's d and 0.7 for a metal's p."}, "notes": ["Our DFT code projects the states on free atoms' orbitals, made orthogonal by Löwdin's method, and our own script averages over energy, so counts and shares are approximate.", "A shell's centre is the mean energy of the middle 80% of its filled states, over all its element's atoms, and its marks are the means around their 10% and 90% points. Its count includes its share of the bonds, so a formally empty shell has one too.", "What a shell has below the lowest energy that is counted, as in the 2s bands of N, O and F, is left out, so its count can be short.", "Energies are from the valence-band top, and states are counted down to −12 eV. A shell may have gaps between its marks, so its centre is a mean and needn't be a level. Weight in a distant band can pull a mark far out, and the centre too.", "The shares of the highest filled and the lowest empty state are means over any states that are degenerate with them. Those within 0.3 eV can differ, since a flatter band nearby can outweigh that state.", "The rest of the states lies in shells that aren't named, such as most elements' outer s, or in no orbital, as between the atoms. Most metals' empty p shells aren't projected on, so their neighbours' counts and shares take in part of that weight.", "The empty d shells of Sr and Ca are projected on for the shares, and not for the counts.", "The d shells of Sr and Ca are wide enough to take in part of the neighbours' states, so their weight in the filled states can be too high.", "The remaining notes are on the crystal's structure and ground state.", "The gap in r²SCAN is typically 20 to 30% too narrow, by our tests."], "structure": {"cell": {"a": 5.109, "b": 5.681, "c": 5.717, "alpha": 119.87, "beta": 90.1, "gamma": 90.16}, "sites": [["Sr", "1a", 0, 0, 0], ["Ca", "1a", 0.4976, 0.6258, 0.6131], ["Al", "1a", 0.0228, 0.3047, 0.6474], ["Al", "1a", 0.525, 0.3474, 0.9887], ["Si", "1a", 0.0177, 0.6563, 0.2974], ["Si", "1a", 0.5205, 0.994, 0.3427], ["N", "1a", 0.3559, 0.683, 0.2365], ["N", "1a", 0.3806, 0.23, 0.6487], ["N", "1a", 0.4995, 0.084, 0.0949], ["N", "1a", 0.8534, 0.9676, 0.419], ["N", "1a", 0.8781, 0.4379, 0.9872], ["N", "1a", 0.991, 0.5526, 0.5306]], "relaxed_in": "r²SCAN", "starting_structure": "a calculated one from the Materials Project"}, "values": {"filled_shells": {"Al 3p": {"electrons_per_atom": 0.9, "centre_eV": -3.66, "lower_mark_eV": -6.1, "upper_mark_eV": -1.6}, "Si 3p": {"electrons_per_atom": 1.1, "centre_eV": -4.52, "lower_mark_eV": -6.5, "upper_mark_eV": -2.4}, "N 2p": {"electrons_per_atom": 4.6, "centre_eV": -2.79, "lower_mark_eV": -6.1, "upper_mark_eV": -0.8}}, "shares_within_0.3_eV_of_the_valence_band_top_percent": {"N 2p": 91, "Sr 4d": 2, "Ca 3d": 2, "Al 3p": 1, "the rest": 4}, "shares_within_0.3_eV_of_the_conduction_band_bottom_percent": {"Ca 3d": 49, "Sr 4d": 34, "N 2p": 4, "Si 3p": 3, "Al 3p": 3, "the rest": 7}, "shares_of_the_highest_filled_state_percent": {"N 2p": 94, "the rest": 4}, "shares_of_the_lowest_empty_state_percent": {"Ca 3d": 48, "Sr 4d": 35, "N 2p": 5, "Si 3p": 3, "Al 3p": 2, "the rest": 7}}, "ground_state": {"method": "r²SCAN", "program": "our DFT code", "energy_above_hull_meV_per_atom": 12, "magnetic_order": "none"}, "run_times": {"this_property": ["Our DFT code, r²SCAN single point with density of states, 2 runs (12 atoms, 5×5×5 k-mesh, 11×11×11 k-mesh for the density of states): 52 to 58 s each on 16 vCPUs (AMD EPYC).", "Of these, the runs added for the analysis of the shells (methods run: r²SCAN) used 15 vCPU-minutes.", "Of these, the runs added for the analysis of the band edges (methods run: r²SCAN) used 14 vCPU-minutes.", "A calculation may also rest on runs that weren't added for it."]}}